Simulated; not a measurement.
{"formula": "Ca2Ni4RhAs3", "space_group": "P-4m2", "property": "orbital make-up of the electronic states", "method": {"name": "r²SCAN, with Löwdin's projections of the states", "program": "our DFT code", "known_error": "In our tests on 61 crystals, our DFT code and VASP agreed within 0.05 eV on a centre and 1 point on a share nine times in ten, but another choice of orbitals often changes a share by 10 to 60% of itself, and typically moves a centre by 0.1 eV, or by 0.3 for an early metal's d and 0.7 for a metal's p."}, "notes": ["Our DFT code projects the states on free atoms' orbitals, made orthogonal by Löwdin's method, and our own script averages over energy, so counts and shares are approximate.", "A shell's centre is the mean energy of the middle 80% of its filled states, over all its element's atoms, and its marks are the means around their 10% and 90% points. Its count includes its share of the bonds, so a formally empty shell has one too.", "Energies are from the Fermi level, and states are counted down to −12 eV, or −17 for As 4s and As 4p. A shell may have gaps between its marks, so its centre is a mean and needn't be a level. Weight in a distant band can pull a mark far out, and the centre too.", "Densities of states are of both spins, and are converged to about 5%, except beside narrow peaks and in dips. Those at the Fermi level are averaged over about 0.1 eV, so beside a steep edge they take in its tail.", "The rest of the states lies in shells that aren't named, such as most elements' outer s, or in no orbital, as between the atoms. Most metals' empty p shells aren't projected on, so their neighbours' counts and shares take in part of that weight.", "The empty d shell of Ca is projected on for the shares, and not for the counts.", "The d shell of Ca is wide enough to take in part of the neighbours' states, so its weight at the Fermi level can be too high."], "caution": "The crystal's structure or ground state is in some doubt; see the notes after the results.", "structure": {"cell": {"a": 4.032, "c": 9.796}, "sites": [["Ca", "2g", 0, 0.5, 0.2484], ["Ni", "1a", 0, 0, 0], ["Ni", "1b", 0.5, 0.5, 0], ["Ni", "2g", 0, 0.5, 0.634], ["Rh", "1c", 0.5, 0.5, 0.5], ["As", "1d", 0, 0, 0.5], ["As", "2g", 0, 0.5, 0.8707]], "relaxed_in": "r²SCAN", "starting_structure": "a calculated one from the Alexandria database"}, "values": {"filled_shells": {"Ni 3d": {"electrons_per_atom": 8.9, "centre_eV": -2.11, "lower_mark_eV": -3.9, "upper_mark_eV": -0.7}, "Rh 4d": {"electrons_per_atom": 8.5, "centre_eV": -2.58, "lower_mark_eV": -4.7, "upper_mark_eV": -0.5}, "As 4s": {"electrons_per_atom": 1.7, "centre_eV": -12.02, "lower_mark_eV": -12.6, "upper_mark_eV": -7.9}, "As 4p": {"electrons_per_atom": 4.1, "centre_eV": -4.27, "lower_mark_eV": -6.0, "upper_mark_eV": -1.2}}, "states_at_the_fermi_level_per_eV_per_atom": 0.74, "mean_states_per_eV_per_atom_in_ranges_from_the_fermi_level": {"−1.5 to 0 eV": 0.98, "−0.3 to 0 eV": 0.86, "0 to 0.3 eV": 0.73, "0 to 1.5 eV": 0.45}, "shares_at_the_fermi_level_percent": {"Ni 3d": 50, "Rh 4d": 19, "As 4p": 17, "Ca 3d": 7, "As 4s": 1, "the rest": 5}, "states_at_the_fermi_level_per_eV_per_atom_of_its_element": {"Ca 3d": 0.26, "Ni 3d": 0.93, "Rh 4d": 1.42, "As 4s": 0.037, "As 4p": 0.42}}, "ground_state": {"method": "r²SCAN", "program": "our DFT code", "energy_above_hull_meV_per_atom": 88, "magnetic_order": "antiferromagnetic", "kind_of_order_is_decided_in_this_method": false}, "notes_on_the_results": {"notes": ["Within 1.5 eV of the Fermi level the density of states, per eV and atom and averaged over about 0.1 eV, is highest (1.72) at the lower end of that range. Within 1.5 eV of the Fermi level it is lowest (0.26) at +1.00 eV.", "The remaining notes are on the crystal's structure and ground state.", "The magnetic order is undecided, since the lowest states are too close to rank with confidence. DFT often gives a metal weak moments that the real one lacks, so this one's may not be real.", "The ground state leaves out spin–orbit coupling, which is strong on Rh, and can change or remove the moments, and with them the order and any gap."]}, "run_times": {"this_property": ["Our DFT code, r²SCAN single point with density of states, 2 runs (20 atoms, 243 k-points, 1,024-point k-mesh for the density of states, spin-polarised): 2.0 to 2.2 min each on 16 vCPUs (AMD EPYC).", "Of these, the runs added for the analysis of the shells (methods run: r²SCAN) used 32 vCPU-minutes.", "Of these, the runs added for the analysis of the Fermi level (methods run: r²SCAN) used 35 vCPU-minutes.", "A calculation may also rest on runs that weren't added for it."]}}